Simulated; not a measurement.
{"formula": "ReH2Br6", "space_group": "P2_1/c", "property": "band gap", "method": {"name": "HSE06, without phonons or spin–orbit coupling", "program": "dft", "known_error": "In our one test on a magnet of a 4d or 5d metal HSE06's gap was about 2 eV wider than the measured one, and in 44 magnetic insulators of 3d metals it missed by 0.7 eV on average."}, "notes": ["Whether the gap is direct is judged in the zone of the magnetic cell, which is twice as large as the crystal's primitive cell and folds its bands.", "Spin–orbit coupling, which is left out, may change this gap.", "The remaining notes are on the crystal's structure and ground state.", "The magnetic orders were compared without spin–orbit coupling, which is strong on Re, and can change which is lowest.", "r²SCAN+rVV10 can choose the wrong magnetic order, or give one to a crystal that really has none."], "values": {"band_gap_eV": 2.43, "gap_type": "direct", "least_direct_gap_eV": 2.43, "band_gap_with_spin_orbit_eV": null}, "structure": {"cell": {"a": 5.832, "b": 6.59, "c": 12.665, "beta": 115.61}, "sites": [["Re", "2a", 0, 0, 0], ["H", "4e", 0.4311, 0.2247, 0.9218], ["Br", "4e", 0.0622, 0.6621, 0.3395], ["Br", "4e", 0.2551, 0.1918, 0.4945], ["Br", "4e", 0.4012, 0.6641, 0.6532]], "relaxed_in": "r²SCAN+rVV10", "starting_structure": "a calculated one from the Alexandria database"}, "ground_state": {"method": "r²SCAN+rVV10", "program": "dft", "energy_above_hull_meV_per_atom": 21, "band_gap_eV": 1.5, "band_gap_with_spin_orbit_eV": 1.29, "magnetic_order": "antiferromagnetic"}, "notes_on_the_results": {"notes": ["HSE06 with spin–orbit coupling isn't set up here for magnets. The change that the coupling makes in r²SCAN+rVV10 would leave a gap of 2.22 eV, but what it does to this partly filled shell there needn't hold in HSE06."]}, "run_times": {"this_property": ["HSE06 single point with band energies (36 atoms, 12 k-points, bands at 6 k-points, spin-polarised): 91 s on 32 vCPUs (Intel Xeon)."]}}